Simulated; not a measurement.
{"formula": "VRhPt2", "space_group": "Amm2", "property": "relaxed structure and formation energy", "method": {"name": "r²SCAN", "program": "dft", "known_error": "On magnetic metals in our tests, it missed measured formation enthalpies by 0.08 eV per atom and volumes by 2% on average. Its competing phases and elements may have used any of our builds. Put on one zero, their energies agreed within 0.13 meV per atom in nine of ten, but about one magnetic run in fifty ended in another state."}, "notes": ["A learned potential took the relaxation's first steps, and DFT finished it. No distortion of lower symmetry was looked for, except any that an order of spins or orbitals brings, so the crystal may be unstable against one.", "The values with spin–orbit coupling rest on a further run, with no atom moved and the spins started along c. All the others leave it out.", "The hull is built from a list of measured and predicted phases of these elements, in the same method. Most of those were relaxed by a learned potential and then loosely by DFT, which in a few left the potential's cell as it was.", "In our tests the cohesive energies of 22 transition metals missed by 0.4 eV per atom on average, and a compound carries its elements' errors in proportion.", "The states at the Fermi level are averaged over about 0.1 eV.", "A label such as V1 counts that element's sites, in the structure's order.", "The formation energy is relative to bcc V, fcc Rh and fcc Pt.", "Our list of phases has no other structure of this formula, so none was compared.", "r²SCAN can give a metal moments that are too large, or that the real one lacks, and can choose the wrong order."], "structure": {"cell": {"a": 4.389, "b": 5.497, "c": 9.47}, "sites": [["V", "2a", 0, 0, 0], ["V", "2b", 0.5, 0, 0.3302], ["Rh", "4d", 0, 0.2478, 0.251], ["Pt", "2a", 0, 0, 0.4962], ["Pt", "2b", 0.5, 0, 0.8325], ["Pt", "4e", 0.5, 0.2459, 0.0825]], "relaxed_in": "r²SCAN", "before_relaxation": {"source": "a calculated one from the Open Quantum Materials Database", "space_group": "Amm2", "cell": {"a": 4.383, "b": 5.503, "c": 9.504}, "sites": [["V", "2a", 0, 0, 0], ["V", "2b", 0.5, 0, 0.3314], ["Rh", "4d", 0, 0.2471, 0.2519], ["Pt", "2a", 0, 0, 0.4958], ["Pt", "2b", 0.5, 0, 0.8335], ["Pt", "4e", 0.5, 0.2449, 0.0834]]}}, "values": {"formation_energy_eV_per_atom": -0.477, "energy_above_hull_meV_per_atom": 18, "cohesive_energy_eV_per_atom": 5.85, "band_gap_eV": 0.0, "states_at_fermi_level_per_eV_per_atom": 0.78, "unenhanced_sommerfeld_coefficient_mJ_per_K2_per_mol_of_atoms": 1.83, "density_g_per_cm3": 15.82, "volume_Å3_per_atom": 14.28, "magnetic_order": "ferrimagnetic", "kind_of_order_is_decided_in_this_method": true, "net_moment_μB_per_formula_unit": 0.2, "formation_energy_with_spin_orbit_eV_per_atom": -0.471, "band_gap_with_spin_orbit_eV": 0.0, "states_at_fermi_level_with_spin_orbit_per_eV_per_atom": 0.81, "dimensions_of_bonding": 3, "is_polar": true, "nearest_neighbours_Å": {"Rh–Pt": 2.69, "V–Pt": 2.69, "V–Rh": 2.69}, "neighbours": {"V1": "8 Pt (4 at 2.69, 2 at 2.71 and 2 at 2.75 Å) and 4 Rh at 2.74 Å [anticuboctahedron]", "V2": "4 Rh at 2.69 Å and 8 Pt at 2.70 to 2.77 Å [anticuboctahedron]", "Rh": "4 V (2 at 2.69 and 2 at 2.74 Å), 6 Pt (1 at 2.69, 4 at 2.71 and 1 at 2.78 Å) and 2 Rh at 2.72 and 2.77 Å [anticuboctahedron]", "Pt1": "4 Rh (2 at 2.69 and 2 at 2.78 Å), 4 V (2 at 2.70 and 2 at 2.75 Å) and 4 Pt at 2.73 Å [anticuboctahedron]", "Pt2": "4 Rh at 2.71 Å, 4 V (2 at 2.71 and 2 at 2.75 Å) and 4 Pt (2 at 2.73 and 2 at 2.75 Å) [anticuboctahedron]", "Pt3": "4 V (2 at 2.69, 1 at 2.71 and 1 at 2.77 Å), 6 Pt at 2.70 to 2.79 Å and 2 Rh at 2.71 Å [anticuboctahedron]"}, "shortest_distances_of_other_pairs_Å": {"V–V": 3.82}, "lowest_mixture_of_other_formulas": [{"formula": "VPt3", "space_group": "Pm-3m", "share_of_atoms": 0.6, "formation_energy_eV_per_atom": -0.524, "structure_is_from": "the Materials Project"}, {"formula": "V2Rh5Pt", "space_group": "Amm2", "share_of_atoms": 0.4, "formation_energy_eV_per_atom": -0.453, "structure_is_from": "OQMD"}], "energy_above_that_mixture_meV_per_atom": 18}, "run_times": {"relaxation_and_ground_state": ["The learned potential PET-OMat, first guess at the structure, which DFT may not use (8 atoms): 7 s on 4 vCPUs (Intel Xeon).", "r²SCAN single point (8 atoms, 96 k-points, spin-polarised): 71 s on 4 vCPUs (Intel Xeon).", "r²SCAN single point, 4 runs (16 atoms, 180 k-points, spin-polarised, light settings): 44 to 86 s each on 16 vCPUs, summing to 4.1 min.", "r²SCAN relaxation, 4 runs (spin-polarised): from 15 s (8 atoms, 336 k-points, 4 steps) to 78 s (8 atoms, 768 k-points, 4 steps) on 16 vCPUs, summing to 3.1 min.", "r²SCAN single point, 5 runs (8 atoms, 360 k-points, light settings): from 29 s to 69 s (spin-polarised) on 4 vCPUs (Intel Xeon), summing to 4.1 min.", "r²SCAN single point, 8 runs (spin-polarised): from 8 s (8 atoms, 360 k-points, light settings) to 68 s (16 atoms, 180 k-points, light settings) on 16 vCPUs, summing to 3.9 min.", "r²SCAN single point with band energies (8 atoms, 768 k-points, bands at 317 k-points, spin-polarised): 57 s on 16 vCPUs (Intel Xeon).", "r²SCAN single point with density of states (8 atoms, 189 k-points, 1,512-point k-mesh for the density of states, spin-polarised): 26 s on 16 vCPUs (AMD EPYC).", "r²SCAN+SOC single point with density of states (8 atoms, 189 k-points, 1,512-point k-mesh for the density of states): 37 s on 16 vCPUs (AMD EPYC).", "Together these used 3.9 vCPU-hours."]}}